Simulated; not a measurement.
{"material": "amorphous SiO₂/largely crystalline HfO₂ with an oxide layer of 50% Na and 50% Nb", "family": "dipole layers between amorphous silica and largely crystalline hafnia", "design": {"dopant": "Na", "codopant": "Nb", "share": 50}, "added_cations_1e14_per_cm2": {"Na": 3.63, "Nb": 3.63}, "method": "Learned potentials made this structure. NEP89 quenched the two films, and PET-MAD relaxed them, and then, with every mass set to 25 u, melted the middle of the stack at 5000 K, held it at 3200 K for 4.5 ps, cooled it to 1400 K in 9 ps and then to 100 K, and relaxed it. r²SCAN at 500 eV (PAW, Γ point, dipole correction) then relaxed it for up to 12 steps, towards 0.12 eV/Å. Atoms tagged 0 stayed where the potentials put them, and those tagged 2 moved as one body. The undoped stacks' and crystalline oxides' values were calculated beforehand in the DFT code, with the same PAW files. A threshold shift is the vacuum step of a blank, which is the same stack with a layer of HfO₂, less this stack's.", "check_against_measurements": "This method missed its check: for six elements, differences between mean shifts were 0.32 V off, where 0.25 was allowed and predicting no change gives 0.44. That supports a large change's direction, and not its size. The other quantities are unchecked. No measured shift was compared for Na. No measured shift was compared for Nb.", "limits": "There is no silicon channel, gate metal or fixed charge, and the layer was put at the interface by hand. The potentials have no explicit long-range electrostatics. PET-MAD's energies favour large dipoles more than r²SCAN's do, so it probably exaggerates differences between layers. The slab's free faces can set its gap. The melt's height is fixed by an assumed volume for each oxide, which the added thickness mostly repeats.", "note": "This is one small glass. Its step scatters from glass to glass by 0.6 to 1.2 V, depending on the layer, so only the mean of many is a prediction. A state's shares are as the DFT code divides it among the atoms, and another division would give other shares.", "zero_of_the_shifts": "The blank only adds HfO₂ to HfO₂, which should shift nothing, yet its vacuum step lies 0.26 ± 0.05 V from that of the stack with no layer, for an unknown cause. So the zero of these shifts is unsure by about that much, and those from the blank were mostly more negative than the measured ones.", "threshold_shift_of_all_cells_V": {"mean": -1.181, "standard_error": 0.086, "cells": 126, "mean_from_the_stack_with_no_layer": -0.92}, "r2SCAN": {"vacuum_step_hafnia_less_silica_eV": -0.194, "slab_gap_eV": 3.268, "highest_filled_state_shares": {"O": 0.95, "Si": 0.0, "Hf": 0.05, "Na": 0.0, "Nb": 0.0}, "lowest_empty_state_shares": {"O": 0.29, "Si": 0.01, "Hf": 0.04, "Na": 0.0, "Nb": 0.66}, "threshold_shift_V": -0.822, "largest_force_left_eV_per_angstrom": 0.108, "dopants": {"Na": {"effective_coordination_number": 4.45, "oxygen_bond_angstrom": 2.347, "share_of_its_oxygens_on_Si": 0.41, "share_of_its_oxygens_on_Hf": 0.53}, "Nb": {"effective_coordination_number": 4.8, "oxygen_bond_angstrom": 1.921, "share_of_its_oxygens_on_Si": 0.21, "share_of_its_oxygens_on_Hf": 0.74}}, "Si_O_Si_bridges": 45, "oxygens_on_one_Si": 6, "O_O_bonds": 0}, "structure_from_the_learned_potentials": {"cell_angstrom": [10.5, 10.5, 29.0], "elements": "O Si O O O Si Si Si Si O O Si O O O O Si O O O O O O Si O Si O O O O O Si O O O O Si O O Si O O Si O Si Si O O O Si Si Si Si O Si Si O Si O O O Si Si O O O O O O O O O O Hf O O O Hf Hf Hf O O O Hf O O O O Hf Hf Hf Hf O Hf Hf O O O O O Hf Hf O O O Hf Hf Hf O O O O O O O Hf O O O O O O O Hf O O Hf Hf Hf O O Hf O O O O Hf O O O O O O Hf O O O Na O O Na Na O O O Na O O O Nb O Nb Nb Nb", "tags": "10011101111111000001100011010111011110101011100001010001110100000111000122221112212121111111212211222121222122221112111221121212211122112211221211111111111111111111", "positions_angstrom": [[5.237, 9.431, 12.375], [4.524, 10.298, 5.973], [1.972, 4.996, 6.519], [3.247, 10.302, 10.028], [1.44, 2.779, 12.563], [1.785, 1.798, 11.332], [3.104, 3.962, 7.089], [8.979, 8.343, 11.843], [6.177, 9.608, 11.068], [1.182, 8.795, 10.118], [7.518, 8.727, 11.265], [2.275, 9.52, 11.071], [2.028, 0.327, 12.02], [7.368, 3.128, 10.615], [4.598, 0.019, 7.611], [3.506, 0.895, 5.309], [0.924, 6.164, 6.984], [7.426, 4.479, 6.366], [9.435, 8.549, 8.683], [0.478, 5.128, 13.193], [6.414, 0.702, 10.991], [1.912, 10.171, 6.914], [0.801, 6.593, 8.553], [9.848, 1.529, 6.317], [9.882, 9.729, 11.896], [6.468, 3.555, 14.064], [3.828, 8.836, 5.749], [8.721, 1.552, 12.119], [4.62, 3.964, 6.422], [3.135, 4.472, 13.542], [4.619, 4.551, 10.937], [0.093, 7.732, 9.516], [3.237, 8.404, 8.267], [6.409, 2.302, 13.029], [6.292, 4.858, 13.086], [2.102, 4.897, 11.073], [4.274, 8.258, 12.91], [7.57, 10.186, 7.566], [7.084, 4.564, 17.568], [2.565, 8.672, 6.793], [0.382, 1.469, 10.558], [9.697, 3.078, 6.724], [7.176, 1.936, 11.675], [4.941, 6.87, 12.347], [5.641, 5.515, 11.757], [2.15, 1.126, 6.192], [9.974, 0.565, 7.63], [9.91, 5.659, 6.6], [6.497, 2.114, 6.953], [3.241, 4.159, 10.163], [7.138, 0.727, 6.382], [9.62, 0.635, 11.123], [8.919, 4.444, 7.072], [8.658, 4.427, 8.69], [4.135, 9.626, 8.896], [7.292, 4.413, 9.636], [5.456, 9.108, 9.7], [1.747, 4.414, 12.631], [6.092, 4.233, 8.568], [2.838, 8.364, 12.078], [2.488, 2.455, 7.088], [8.942, 10.105, 8.448], [6.124, 3.7, 7.025], [1.508, 7.546, 6.31], [8.492, 1.073, 5.538], [6.89, 5.657, 10.655], [8.702, 0.316, 9.851], [9.771, 7.272, 10.864], [3.309, 4.565, 8.554], [6.03, 0.002, 5.437], [0.724, 1.404, 5.46], [2.875, 2.55, 10.371], [3.555, 2.68, 21.873], [5.306, 3.796, 22.154], [0.059, 5.206, 21.672], [5.299, 5.167, 23.623], [10.318, 3.271, 18.089], [8.63, 0.356, 16.907], [6.867, 8.924, 19.093], [7.058, 1.213, 23.263], [7.056, 10.456, 21.682], [4.814, 0.747, 16.017], [1.804, 10.417, 23.635], [3.449, 4.73, 19.259], [7.053, 7.93, 21.864], [8.942, 8.716, 17.254], [3.581, 9.583, 17.897], [2.082, 0.249, 15.889], [1.105, 1.882, 17.094], [5.446, 2.327, 17.155], [0.292, 4.945, 19.475], [3.554, 0.369, 19.553], [3.544, 5.207, 21.672], [8.769, 3.633, 16.647], [8.809, 3.795, 22.157], [8.802, 5.17, 23.624], [2.138, 1.439, 18.754], [5.313, 4.113, 20.0], [8.811, 10.417, 23.633], [5.306, 10.418, 23.637], [5.303, 9.048, 22.164], [3.107, 7.818, 19.134], [3.552, 10.456, 21.68], [5.268, 3.357, 15.145], [0.058, 2.68, 21.874], [3.549, 6.458, 23.258], [1.806, 3.797, 22.16], [7.082, 4.986, 19.584], [0.057, 10.458, 21.676], [0.052, 7.932, 21.867], [5.309, 2.36, 23.683], [1.798, 7.61, 23.687], [7.402, 2.077, 16.853], [8.846, 8.876, 19.996], [4.125, 3.831, 17.477], [3.557, 1.211, 23.263], [4.702, 5.887, 15.786], [8.86, 4.195, 20.016], [10.398, 0.184, 17.967], [1.808, 2.36, 23.691], [5.304, 7.608, 23.685], [7.068, 6.826, 18.976], [2.182, 3.098, 15.891], [7.051, 6.46, 23.253], [9.827, 1.906, 15.993], [7.048, 5.206, 21.668], [6.074, 6.56, 17.028], [8.804, 9.048, 22.16], [0.058, 1.209, 23.264], [7.949, 3.712, 14.705], [2.097, 6.331, 19.882], [10.414, 8.72, 18.773], [7.06, 2.681, 21.87], [8.799, 7.61, 23.684], [3.92, 8.586, 14.475], [4.97, 1.479, 18.867], [1.802, 9.048, 22.161], [3.551, 7.931, 21.873], [1.814, 9.229, 19.974], [1.659, 7.904, 17.64], [1.802, 5.168, 23.634], [8.807, 2.361, 23.69], [7.441, 0.142, 18.444], [0.052, 6.462, 23.257], [7.519, 6.838, 15.598], [4.414, 6.399, 18.516], [9.872, 5.237, 16.152], [1.19, 7.252, 13.528], [1.832, 3.752, 20.094], [5.979, 8.492, 17.297], [10.479, 1.46, 19.938], [10.011, 2.579, 13.825], [0.105, 7.762, 15.429], [4.999, 9.073, 19.988], [2.164, 5.971, 15.402], [8.839, 5.502, 13.628], [1.736, 5.06, 17.828], [10.167, 6.627, 18.557], [8.905, 7.746, 13.321], [3.633, 9.867, 16.025], [8.287, 9.962, 15.102], [3.446, 4.488, 15.451], [0.853, 6.306, 16.69], [8.782, 8.175, 15.33]]}, "structure_after_r2SCAN": {"cell_angstrom": [10.5, 10.5, 29.0], "elements": "O Si O O O Si Si Si Si O O Si O O O O Si O O O O O O Si O Si O O O O O Si O O O O Si O O Si O O Si O Si Si O O O Si Si Si Si O Si Si O Si O O O Si Si O O O O O O O O O O Hf O O O Hf Hf Hf O O O Hf O O O O Hf Hf Hf Hf O Hf Hf O O O O O Hf Hf O O O Hf Hf Hf O O O O O O O Hf O O O O O O O Hf O O Hf Hf Hf O O Hf O O O O Hf O O O O O O Hf O O O Na O O Na Na O O O Na O O O Nb O Nb Nb Nb", "tags": "10011101111111000001100011010111011110101011100001010001110100000111000122221112212121111111212211222121222122221112111221121212211122112211221211111111111111111111", "positions_angstrom": [[5.261, 9.424, 12.337], [4.524, 10.298, 5.973], [1.972, 4.996, 6.519], [3.241, 10.333, 9.996], [1.378, 2.795, 12.505], [1.764, 1.803, 11.307], [3.104, 3.962, 7.089], [8.96, 8.328, 11.787], [6.181, 9.596, 11.02], [1.174, 8.827, 10.077], [7.525, 8.721, 11.16], [2.269, 9.543, 11.034], [2.025, 0.336, 11.995], [7.375, 3.117, 10.585], [4.598, 0.019, 7.611], [3.506, 0.895, 5.309], [0.924, 6.164, 6.984], [7.426, 4.479, 6.366], [9.435, 8.549, 8.683], [0.416, 5.143, 13.091], [6.401, 0.689, 10.909], [1.912, 10.171, 6.914], [0.801, 6.593, 8.553], [9.848, 1.529, 6.317], [9.868, 9.71, 11.863], [6.409, 3.536, 13.977], [3.828, 8.836, 5.749], [8.686, 1.529, 12.097], [4.62, 3.964, 6.422], [3.102, 4.475, 13.421], [4.606, 4.549, 10.897], [0.1, 7.739, 9.506], [3.237, 8.404, 8.267], [6.329, 2.284, 12.941], [6.258, 4.855, 13.03], [2.062, 4.903, 11.004], [4.274, 8.256, 12.843], [7.57, 10.186, 7.566], [6.965, 4.521, 17.411], [2.565, 8.672, 6.793], [0.369, 1.447, 10.533], [9.697, 3.078, 6.724], [7.15, 1.916, 11.626], [4.932, 6.878, 12.266], [5.622, 5.516, 11.708], [2.15, 1.126, 6.192], [9.974, 0.565, 7.63], [9.91, 5.659, 6.6], [6.497, 2.114, 6.953], [3.223, 4.157, 10.15], [7.138, 0.727, 6.382], [9.605, 0.626, 11.11], [8.919, 4.444, 7.072], [8.658, 4.427, 8.69], [4.135, 9.626, 8.896], [7.294, 4.411, 9.63], [5.438, 9.071, 9.677], [1.699, 4.427, 12.559], [6.092, 4.233, 8.568], [2.852, 8.37, 11.995], [2.488, 2.455, 7.088], [8.942, 10.105, 8.448], [6.124, 3.7, 7.025], [1.508, 7.546, 6.31], [8.492, 1.073, 5.538], [6.887, 5.66, 10.626], [8.693, 0.331, 9.832], [9.787, 7.261, 10.84], [3.309, 4.565, 8.554], [6.03, 0.002, 5.437], [0.724, 1.404, 5.46], [2.86, 2.549, 10.352], [3.457, 2.655, 21.697], [5.207, 3.772, 21.978], [-0.04, 5.182, 21.496], [5.2, 5.143, 23.447], [10.244, 3.24, 17.937], [8.549, 0.338, 16.754], [6.789, 8.905, 18.941], [6.96, 1.189, 23.087], [6.958, 10.432, 21.506], [4.742, 0.785, 15.917], [1.706, 10.393, 23.459], [3.351, 4.715, 19.106], [6.954, 7.906, 21.688], [8.844, 8.682, 17.132], [3.491, 9.569, 17.758], [2.023, 0.216, 15.748], [1.034, 1.845, 16.921], [5.396, 2.353, 17.054], [0.198, 4.926, 19.308], [3.475, 0.358, 19.398], [3.445, 5.183, 21.496], [8.696, 3.605, 16.538], [8.711, 3.771, 21.981], [8.704, 5.146, 23.448], [2.068, 1.421, 18.58], [5.216, 4.086, 19.827], [8.712, 10.393, 23.458], [5.208, 10.394, 23.461], [5.205, 9.024, 21.988], [3.031, 7.797, 18.992], [3.454, 10.431, 21.504], [5.202, 3.361, 15.044], [-0.04, 2.656, 21.698], [3.451, 6.434, 23.082], [1.708, 3.773, 21.984], [6.984, 4.963, 19.425], [-0.041, 10.433, 21.5], [-0.047, 7.907, 21.691], [5.211, 2.336, 23.507], [1.7, 7.586, 23.511], [7.343, 2.054, 16.729], [8.76, 8.847, 19.833], [4.013, 3.814, 17.327], [3.459, 1.186, 23.087], [4.602, 5.883, 15.664], [8.759, 4.173, 19.837], [10.317, 0.147, 17.812], [1.71, 2.336, 23.515], [5.205, 7.583, 23.509], [6.971, 6.803, 18.819], [2.094, 3.066, 15.719], [6.952, 6.436, 23.077], [9.753, 1.882, 15.843], [6.95, 5.182, 21.492], [5.99, 6.551, 16.885], [8.705, 9.024, 21.984], [-0.041, 1.185, 23.088], [7.899, 3.667, 14.592], [2.004, 6.311, 19.718], [10.343, 8.705, 18.639], [6.961, 2.657, 21.694], [8.701, 7.586, 23.508], [3.9, 8.572, 14.391], [4.894, 1.465, 18.731], [1.703, 9.024, 21.985], [3.453, 7.907, 21.697], [1.714, 9.206, 19.807], [1.575, 7.873, 17.496], [1.704, 5.144, 23.458], [8.709, 2.336, 23.514], [7.36, 0.116, 18.287], [-0.047, 6.438, 23.081], [7.422, 6.795, 15.454], [4.324, 6.378, 18.37], [9.778, 5.218, 16.013], [1.141, 7.259, 13.43], [1.734, 3.73, 19.922], [5.891, 8.482, 17.138], [10.416, 1.452, 19.758], [9.962, 2.659, 13.74], [0.007, 7.752, 15.303], [4.911, 9.055, 19.82], [2.069, 5.946, 15.247], [8.775, 5.496, 13.578], [1.647, 5.03, 17.66], [10.072, 6.604, 18.388], [8.821, 7.711, 13.238], [3.601, 9.876, 15.906], [8.175, 9.925, 14.968], [3.357, 4.482, 15.351], [0.76, 6.295, 16.539], [8.675, 8.151, 15.236]]}, "run_times": ["melt and quench of 2 cells with the learned potential PET-MAD, 64 runs (164 atoms): 2,143 to 8,063 s each on 4 vCPUs (AMD EPYC, Intel Xeon).", "r²SCAN relaxation, 127 runs (164 atoms): 98 to 1,112 s each on 16 vCPUs (AMD EPYC, Intel Xeon).", "HSE06 single point, 3 runs (164 atoms): 463 to 929 s each on 16 vCPUs (AMD EPYC, Intel Xeon)."]}